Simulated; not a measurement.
{"formula": "SnSbF5", "space_group": "Cc", "property": "piezoelectric response", "method": {"name": "r²SCAN, from the Berry phases and stresses of strained cells, the Born charges and the vibrations at Γ, at 0 K", "program": "dft", "known_error": "In our tests of r²SCAN on three crystals like wurtzite, d₃₃ was 2 to 20% from the measured one, and a soft crystal's coefficients, or those whose electrons' and atoms' parts largely cancel, can be much further off."}, "notes": ["The coefficients are the independent ones of one domain, in Voigt's notation, with x along a and y in the plane of a and b. e is for a held strain, and d for a free crystal. Both change sign in the inverted crystal.", "The values leave out spin–orbit coupling.", "The remaining notes are on the crystal's structure and ground state.", "The gap of a halide in r²SCAN is typically 25 to 35% too narrow, by our tests."], "caution": "Some of these results are doubtful; see the notes after them.", "values": {"largest_longitudinal_e_C_per_m2": 3.2, "largest_longitudinal_d_pC_per_N": 53.2, "largest_shear_d_pC_per_N": 74.2, "size_of_hydrostatic_d_pC_per_N": 34.3, "largest_longitudinal_g_mV_m_per_N": 386, "largest_thickness_coupling_k2_percent": 26.7, "largest_shear_thickness_coupling_k2_percent": 23.7, "largest_clamped_film_e31f_C_per_m2": 0.59, "largest_harvesting_figure_GPa": 2.0, "e_C_per_m2": {"e11": 2.02, "e12": -0.22, "e13": 0.8, "e15": 1.12, "e24": -0.37, "e26": 0.12, "e31": 1.21, "e32": -0.39, "e33": 0.02, "e35": 0.96}, "d_pC_per_N": {"d11": 42.1, "d12": -16.8, "d13": 6.4, "d15": 23.5, "d24": -32.3, "d26": 35.6, "d31": 11.9, "d32": -8.7, "d33": -16.4, "d35": 59.9}, "elastic_constants_GPa": {"C11": 38.9, "C12": 4.7, "C13": 12.3, "C22": 25.8, "C23": 8.0, "C33": 34.2, "C44": 13.8, "C55": 14.8, "C66": 5.3, "C15": 16.5, "C25": -1.5, "C35": 8.3, "C46": 2.0}}, "structure": {"cell": {"a": 7.699, "b": 6.917, "c": 9.104, "beta": 101.02}, "sites": [["Sn", "4a", 0, 0.0091, 0], ["Sb", "4a", -0.0103, 0.5242, 0.7882], ["F", "4a", 0.0809, 0.2272, 0.8633], ["F", "4a", -0.0393, 0.2125, 0.1642], ["F", "4a", 0.1152, 0.4486, 0.6352], ["F", "4a", 0.2395, 0.6439, 0.8765], ["F", "4a", 0.2755, 0.0657, 0.1148]], "relaxed_in": "r²SCAN", "starting_structure": "a calculated one from the Alexandria database"}, "ground_state": {"method": "r²SCAN", "program": "dft", "energy_above_hull_meV_per_atom": 33, "magnetic_order": "none"}, "notes_on_the_results": {"notes": ["The longitudinal e is largest in size along (x, y, z) = (0.86, 0.00, 0.52), at +3.20 C/m². Of that, −0.13 comes from the electrons with the atoms held, and +3.33 from the atoms' shifts, to which the vibration at 83 cm⁻¹ (54% Sn and 40% F, by kinetic energy) gives +2.07.", "A plate's most nearly longitudinal thickness vibration has a coupling k² of up to 26.7%, with the plate's normal along (x, y, z) = (0.98, 0.00, 0.18). Along it, the static permittivity with the cell held is 42.8, and the stiffness against stretching is 50 GPa. A shear thickness vibration's k² is up to 23.7%, with the normal along (x, y, z) = (−0.07, 0.00, 1.00). Its motion is along (x, y, z) = (0.95, 0.00, −0.30), with an e of 0.79 C/m² in size and a stiffness at zero field of 10.7 GPa. The static permittivity along that normal is 21.4.", "In a film that its substrate holds in the plane, the transverse coefficient e₃₁,f, which is the charge on its faces for a stretch in the plane, is up to 0.59 C/m² in size, with the film's normal along (x, y, z) = (0.85, 0.00, 0.52). With that normal, e₃₁,f is −0.59 C/m² for a stretch along (x, y, z) = (0.00, 1.00, 0.00), against −0.34 for one across that. Of the −0.59, −0.06 comes from the electrons with the atoms held, and −0.53 from the atoms' shifts, to which the vibration at 83 cm⁻¹ (54% Sn and 40% F, by kinetic energy) gives −1.57. The harvesting figure e₃₁,f²/ε is up to 2.0 GPa, with the normal along (x, y, z) = (−0.39, 0.00, 0.92), where e₃₁,f is 0.48 C/m² in size and the film's relative permittivity is 13.1.", "In size, the largest longitudinal d is 53.2 pC/N, along (x, y, z) = (0.89, 0.00, 0.45). The largest voltage coefficient g of a plate with electrodes on its faces, which is d over the free crystal's permittivity, both along its normal, is 386 mV m/N, along (x, y, z) = (−0.59, 0.00, 0.80). The largest shear coefficient of any cut is 74.2 pC/N in size, with the field along (x, y, z) = (0.32, 0.00, 0.95), and the shear in a plane that contains the field. The hydrostatic coefficient, which is the polarisation that an equal pressure on all sides gives, is 34.3 pC/N in size.", "The lowest vibration at Γ, at 24 cm⁻¹, is too near zero to tell whether the crystal would distort.", "The remaining notes are on the crystal's structure and ground state.", "The crystal's relaxation moved far from the starting structure.", "The crystal lies 33 meV per atom above another structure of this formula, one built by analogy with a form of BaSbF₅, in space group Pbcm."]}, "run_times": {"this_property": ["r²SCAN DFPT Γ-point phonons, permittivity and Born charges with their ground state (14 atoms, 48 k-points, further k-points of its own for the field's response): 34 s on 16 vCPUs (Intel Xeon).", "r²SCAN single point with Berry-phase polarisation, 9 runs (14 atoms, 75 k-points): 14 to 22 s each on 4 vCPUs (Intel Xeon), summing to 2.6 min.", "Together these used 20 vCPU-minutes."]}}